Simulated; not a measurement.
{"formula": "CaNi2As2", "space_group": "I4/mmm", "property": "vacancy", "of": {"defect": "Ni vacancy", "charge": 0}, "method": {"name": "r²SCAN supercell, relaxed in a fixed cell", "program": "dft", "known_error": "In 25 pure metals the vacancy's energy was 0.3 eV from the measured one on average and up to 1.1 eV off; no alloy or metallic compound was checked, and of magnetic compounds only two oxides, whose O vacancies were 0.3 and 0.9 eV too high."}, "notes": ["It is in a supercell of 60 atoms that repeats every 9.9 Å.", "In the compound the chemical potential of Ni is at most its element's, and wherever it is lower, the vacancy costs less by as much."], "structure": {"cell": {"a": 4.055, "c": 9.935}, "sites": [["Ca", "2a", 0, 0, 0], ["Ni", "4d", 0, 0.5, 0.25], ["As", "4e", 0, 0, 0.3678]], "relaxed_in": "r²SCAN", "starting_structure": "a calculated one from the Materials Project"}, "values": {"formation_energy_with_its_atom_put_in_its_element_eV": 0.27, "the_same_with_no_atom_moved_eV": 0.37, "element_as": "ferromagnetic fcc Ni (space group Fm-3m)", "change_of_net_moment_muB": 0.0}, "ground_state": {"method": "r²SCAN", "program": "dft", "energy_above_hull_meV_per_atom": 0, "magnetic_order": "none"}, "notes_on_the_results": {"notes": ["Relaxing moves the nearest atoms: 4 As by 0.09 Å inwards.", "A learned potential (PET-OMat) gave DFT its first guess, and found no other low minimum by pushing the atoms around this vacancy."]}, "run_times": {"this_property": ["The learned potential PET-OMat, relaxations of a supercell with a vacancy (59 atoms, 1 defect position): 26 s on 16 vCPUs (AMD EPYC).", "r²SCAN relaxation in a fixed cell, 2 runs (16 k-points, 4 steps): 36 s (60 atoms) and 42 s (59 atoms) on 16 vCPUs (AMD EPYC).", "r²SCAN single point, 4 runs (59 atoms): from 30 s (16 k-points) to 2.8 min (144 k-points) on 16 vCPUs (AMD EPYC), summing to 5.2 min.", "r²SCAN single point, 2 runs (5 atoms): 7 s (192 k-points) and 13 s (1,728 k-points) on 4 vCPUs (AMD EPYC).", "Together these used 1.9 vCPU-hours.", "Its runs, timed or not, include those on the perfect crystal, but not any shared ones behind its element's energy."]}}